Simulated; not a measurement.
{"material": "amorphous Ti₀.₇Y₀.₃O₁.₈₅ on GaN", "family": "amorphous insulators on GaN and silicon carbide", "design": {"channel": "GaN", "host": "Ti", "guest": "Y", "share": 0.3, "nitrogen": 0}, "what": "one cell of amorphous Ti₀.₇Y₀.₃O₁.₈₅", "formula": "Ti24Y10O63", "method": "Quenched from the melt with the learned potential PET-MAD, which also gave the vibrations, and relaxed with its cell in r²SCAN (our DFT code). The gap with vibrations is from one snapshot, so its difference from the gap at rest is noisy. A gap is at Γ. It passes over one filled level for every 20 anions, and up to as many empty ones that are spread over fewer than ten atoms. Our DFT code is version 0.2.0, and VASP is version 6.6.1, in our patched build r10. PET-MAD gives forces in two ways, as the gradient of its energy and by a quicker direct prediction, which needn't agree with it. This cell was quenched with the gradient, and the glasses in the method's own check against measurements with the direct forces. The optical permittivity is from r²SCAN in VASP.", "check_against_measurements": {"summary": "Barriers for holes were compared with 18 photoemission values from three groups, mostly of simple oxides on GaN. A change of insulator within one group's values was 0.63 eV off, against 1.03 eV for predicting no change, but among the metal oxides alone it was hardly better than predicting no change. Barriers for electrons failed the same check (1.6 eV off, no better than no change), and oxynitrides, the interface's own dipole and the other properties are unchecked.", "properties": {"barrier for holes": {"bar": "missed, with an error in a change of 0.63 eV, where 0.5 was allowed and predicting no change gives 1.03", "least_change_taken_as_resolved": "0.65 eV"}}, "failed": {"barrier for electrons": "an error in a change of 1.63 eV, against a bar of 0.50 and 1.60 for predicting no change"}}, "known_limit": "Against 12 measured cases on GaN and SiC, ten of this method's conduction edges were within about 0.8 eV, as often high as low. MgO's was about 3 eV too low, and that of an oxide of Al and Ti 1.5 eV too high. So a change in the barrier for electrons between insulators was no better than predicting none.", "caveats": ["By our own rule, a cell is partly crystallised if its cations' strongest Bragg peak is over half a perfect crystal's. Glassy ones have 0.15 to 0.4 of it, and some lie between.", "The hybrid's gaps of these glasses can miss those of real films by about 2 eV either way. Silica's is 9.9 eV against a measured 8.9 (Afanas'ev and Stesmans, 2000), and MgO's barriers on GaN are 2.3 eV for holes and 0.1 for electrons, against a measured 1.2 and 2.8 (Supardan and colleagues, 2019)."], "quench_ps": 14.1, "partly_crystallised": false, "density_g_cm3": 3.986, "optical_permittivity_zz": 4.464, "gap_ev": {"r2scan": 3.487, "hse06": 4.687, "dielectric_dependent_pbe0": 5.207, "dielectric_dependent_pbe0_with_vibrations": 4.969}, "cations": {"Ti": {"anions_around": 5.167, "median_bond_angstrom": 1.907}, "Y": {"anions_around": 7.1, "median_bond_angstrom": 2.327}}, "largest_force_left_ev_angstrom": 0.029, "structure_from_learned_potential": {"lattice_angstrom": [[10.85, 0.0, 0.0], [0.0, 10.85, 0.0], [0.0, 0.0, 10.85]], "sites_fractional": [["O", 0.2498, 0.4242, 0.8906], ["O", 0.2496, 0.612, 0.7556], ["O", 0.0402, 0.1462, 0.6588], ["O", 0.4528, 0.4845, 0.3592], ["Ti", 0.3166, 0.2698, 0.9189], ["O", 0.1304, 0.5305, 0.1583], ["O", 0.2273, 0.9244, 0.6454], ["Ti", 0.048, 0.5568, 0.5414], ["Ti", 0.1162, 0.5073, 0.8237], ["O", 0.8079, 0.9232, 0.9857], ["O", 0.4895, 0.2098, 0.4711], ["Ti", 0.6191, 0.7757, 0.6392], ["O", 0.9771, 0.4183, 0.9126], ["O", 0.9832, 0.4571, 0.4294], ["O", 0.2247, 0.7776, 0.0216], ["Ti", 0.6626, 0.598, 0.9168], ["O", 0.6713, 0.4477, 0.84], ["O", 0.4619, 0.8963, 0.1249], ["Ti", 0.1377, 0.0786, 0.0348], ["Y", 0.7675, 0.4837, 0.6656], ["O", 0.2214, 0.1329, 0.4807], ["O", 0.8069, 0.6687, 0.8974], ["Y", 0.9701, 0.8868, 0.2807], ["O", 0.6386, 0.3048, 0.3233], ["Y", 0.9114, 0.5773, 0.059], ["Ti", 0.1734, 0.0696, 0.7194], ["Y", 0.6521, 0.2403, 0.8242], ["O", 0.8129, 0.0553, 0.7704], ["Ti", 0.9341, 0.8002, 0.5706], ["O", 0.3856, 0.8644, 0.8737], ["O", 0.058, 0.4464, 0.6683], ["O", 0.596, 0.631, 0.7247], ["O", 0.61, 0.6835, 0.2552], ["Ti", 0.2007, 0.8461, 0.4832], ["Ti", 0.943, 0.283, 0.0048], ["Y", 0.506, 0.5254, 0.1636], ["Y", 0.8348, 0.3713, 0.3266], ["O", 0.5613, 0.0636, 0.9377], ["Ti", 0.3907, 0.7685, 0.0296], ["O", 0.8951, 0.6289, 0.5922], ["O", 0.9748, 0.8531, 0.7404], ["Y", 0.1029, 0.2923, 0.4984], ["Ti", 0.2532, 0.099, 0.3249], ["Ti", 0.7923, 0.0623, 0.0729], ["Ti", 0.5598, 0.1507, 0.3117], ["O", 0.1051, 0.7199, 0.5705], ["O", 0.1757, 0.2702, 0.2941], ["O", 0.6884, 0.5295, 0.0658], ["O", 0.1469, 0.7652, 0.3226], ["O", 0.8481, 0.0345, 0.2208], ["O", 0.2043, 0.4857, 0.474], ["O", 0.481, 0.63, 0.9667], ["O", 0.8321, 0.2931, 0.7144], ["O", 0.5661, 0.0002, 0.3899], ["O", 0.4665, 0.3223, 0.8847], ["Ti", 0.5585, 0.073, 0.5605], ["Ti", 0.3518, 0.5543, 0.4733], ["O", 0.9102, 0.2319, 0.471], ["O", 0.1401, 0.2569, 0.0284], ["Y", 0.422, 0.5115, 0.7892], ["O", 0.7165, 0.0999, 0.5583], ["O", 0.056, 0.6397, 0.8953], ["O", 0.4332, 0.4682, 0.5909], ["O", 0.3231, 0.1159, 0.0134], ["O", 0.3039, 0.9396, 0.3758], ["O", 0.9368, 0.3592, 0.1489], ["O", 0.3421, 0.7244, 0.4765], ["O", 0.623, 0.1049, 0.1563], ["O", 0.1448, 0.0253, 0.1966], ["O", 0.0355, 0.9174, 0.4767], ["O", 0.8493, 0.7789, 0.4041], ["O", 0.7042, 0.4948, 0.4595], ["O", 0.6377, 0.8558, 0.8204], ["O", 0.9719, 0.1045, 0.0236], ["O", 0.5178, 0.1147, 0.7204], ["O", 0.7808, 0.2256, 0.9905], ["Ti", 0.7344, 0.6504, 0.3647], ["Ti", 0.5591, 0.3783, 0.4814], ["O", 0.1443, 0.0009, 0.876], ["O", 0.6242, 0.3401, 0.6238], ["O", 0.7761, 0.8392, 0.6377], ["Ti", 0.8669, 0.1641, 0.6235], ["O", 0.5077, 0.9085, 0.6273], ["Ti", 0.1913, 0.3696, 0.1595], ["Ti", 0.4727, 0.0569, 0.0795], ["Y", 0.1671, 0.7923, 0.8116], ["Ti", 0.1633, 0.6969, 0.1717], ["O", 0.6073, 0.7298, 0.4819], ["O", 0.2696, 0.1952, 0.7734], ["O", 0.0052, 0.7466, 0.134], ["O", 0.4052, 0.136, 0.2408], ["Ti", 0.8205, 0.8992, 0.8135], ["O", 0.3476, 0.3809, 0.1205], ["O", 0.8327, 0.5679, 0.2593], ["Y", 0.4759, 0.8168, 0.3411], ["Ti", 0.5083, 0.9569, 0.8051], ["O", 0.3614, 0.6823, 0.1828]]}, "structure_after_r2scan": {"lattice_angstrom": [[10.823, -0.023, 0.298], [-0.023, 10.899, 0.117], [0.298, 0.117, 10.766]], "sites_fractional": [["O", 0.2576, 0.421, 0.8938], ["O", 0.2656, 0.6181, 0.7652], ["O", 0.0357, 0.1458, 0.6641], ["O", 0.4513, 0.4869, 0.3591], ["Ti", 0.3146, 0.2607, 0.9035], ["O", 0.1258, 0.5262, 0.1563], ["O", 0.227, 0.922, 0.64], ["Ti", 0.0444, 0.5542, 0.5525], ["Ti", 0.1322, 0.5121, 0.8272], ["O", 0.8044, 0.9228, 0.9878], ["O", 0.48, 0.2147, 0.4761], ["Ti", 0.6236, 0.78, 0.6345], ["O", 0.9856, 0.4195, 0.917], ["O", 0.9455, 0.4476, 0.4778], ["O", 0.2264, 0.7751, 0.0254], ["Ti", 0.6695, 0.6048, 0.9097], ["O", 0.678, 0.4524, 0.8378], ["O", 0.4621, 0.8977, 0.1234], ["Ti", 0.1395, 0.0769, 0.0346], ["Y", 0.7647, 0.48, 0.6485], ["O", 0.22, 0.1322, 0.4868], ["O", 0.8113, 0.6846, 0.8934], ["Y", 0.9716, 0.8853, 0.2841], ["O", 0.6374, 0.3074, 0.3269], ["Y", 0.9113, 0.5804, 0.053], ["Ti", 0.1733, 0.0703, 0.7091], ["Y", 0.6565, 0.2396, 0.8259], ["O", 0.8026, 0.0516, 0.7673], ["Ti", 0.9388, 0.7977, 0.5791], ["O", 0.3846, 0.8664, 0.8741], ["O", 0.088, 0.4475, 0.6734], ["O", 0.6012, 0.6297, 0.7137], ["O", 0.6165, 0.687, 0.2496], ["Ti", 0.2017, 0.8437, 0.4808], ["Ti", 0.9464, 0.2821, 0.0082], ["Y", 0.5099, 0.5288, 0.1615], ["Y", 0.834, 0.367, 0.3348], ["O", 0.5707, 0.061, 0.9389], ["Ti", 0.3938, 0.7671, 0.0316], ["O", 0.9003, 0.6309, 0.6231], ["O", 0.975, 0.8547, 0.7429], ["Y", 0.1014, 0.2929, 0.5022], ["Ti", 0.2466, 0.1003, 0.3265], ["Ti", 0.7927, 0.0605, 0.0753], ["Ti", 0.553, 0.1578, 0.3113], ["O", 0.1088, 0.7153, 0.5738], ["O", 0.1711, 0.2686, 0.296], ["O", 0.6951, 0.5349, 0.0594], ["O", 0.1473, 0.7633, 0.3227], ["O", 0.8376, 0.0204, 0.2232], ["O", 0.1854, 0.4941, 0.4456], ["O", 0.487, 0.6323, 0.9647], ["O", 0.8249, 0.2902, 0.6936], ["O", 0.5579, 0.008, 0.3905], ["O", 0.4686, 0.3163, 0.8821], ["Ti", 0.5525, 0.0786, 0.5629], ["Ti", 0.3378, 0.5555, 0.4652], ["O", 0.9226, 0.2129, 0.4606], ["O", 0.1478, 0.2531, 0.0279], ["Y", 0.4369, 0.5051, 0.7848], ["O", 0.7107, 0.108, 0.5503], ["O", 0.0609, 0.6419, 0.8981], ["O", 0.4041, 0.465, 0.5876], ["O", 0.3268, 0.1119, 0.0064], ["O", 0.3031, 0.9415, 0.3708], ["O", 0.9359, 0.3479, 0.1557], ["O", 0.3445, 0.7242, 0.4704], ["O", 0.6209, 0.1111, 0.1549], ["O", 0.1418, 0.0249, 0.1986], ["O", 0.0367, 0.9153, 0.478], ["O", 0.8607, 0.7605, 0.4095], ["O", 0.6906, 0.5002, 0.4562], ["O", 0.6359, 0.8459, 0.8251], ["O", 0.9737, 0.1034, 0.0278], ["O", 0.5169, 0.1153, 0.726], ["O", 0.7861, 0.2257, 0.9874], ["Ti", 0.7352, 0.649, 0.3595], ["Ti", 0.5435, 0.3809, 0.4849], ["O", 0.1481, 0.0028, 0.8723], ["O", 0.6007, 0.3523, 0.6331], ["O", 0.7794, 0.8465, 0.6344], ["Ti", 0.8639, 0.1536, 0.6169], ["O", 0.5119, 0.9116, 0.6329], ["Ti", 0.1941, 0.3695, 0.157], ["Ti", 0.4733, 0.0594, 0.08], ["Y", 0.1734, 0.7957, 0.8158], ["Ti", 0.1589, 0.692, 0.1737], ["O", 0.6122, 0.7446, 0.4755], ["O", 0.268, 0.1991, 0.7571], ["O", 0.004, 0.745, 0.1381], ["O", 0.4001, 0.1427, 0.24], ["Ti", 0.8166, 0.8936, 0.8175], ["O", 0.3517, 0.3902, 0.1305], ["O", 0.8362, 0.5594, 0.2576], ["Y", 0.4812, 0.8214, 0.3353], ["Ti", 0.5133, 0.9558, 0.8094], ["O", 0.3641, 0.6813, 0.1843]]}, "run_times": ["r²SCAN and HSE06 on the channel's crystal in our DFT code (4 atoms): 11 s on 16 vCPUs (Intel Xeon).", "melt and quench of the insulator on the channel with PET-MAD, 10 runs (291 atoms): 898 to 1,803 s each on 16 vCPUs (AMD EPYC, Intel Xeon).", "r²SCAN relaxation of the stack in our DFT code, 10 runs (381 atoms): 363 to 919 s each on 16 vCPUs (AMD EPYC, Intel Xeon).", "melt, quench and vibrations of the glass with PET-MAD, on its energy's gradient, 6 runs (97 atoms): 3,360 to 3,659 s each on 4 vCPUs (AMD EPYC).", "r²SCAN relaxation of the glass in our DFT code, 6 runs (97 atoms): 145 to 357 s each on 16 vCPUs (AMD EPYC).", "levels of the glass in our DFT code, once with HSE06 and twice with dielectric-dependent PBE0, 6 runs (97 atoms): 196 to 452 s each on 16 vCPUs (AMD EPYC, Intel Xeon)."]}